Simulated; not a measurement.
{"formula": "WFe4Al3", "space_group": "P4/mmm", "property": "orbital make-up of the electronic states", "method": {"name": "r²SCAN, with Löwdin's projections of the states", "program": "our DFT code", "known_error": "In our tests on 61 crystals, our DFT code and VASP agreed within 0.05 eV on a centre and 1 point on a share nine times in ten, but another choice of orbitals often changes a share by 10 to 60% of itself, and typically moves a centre by 0.1 eV, or by 0.3 for an early metal's d and 0.7 for a metal's p."}, "notes": ["Our DFT code projects the states on free atoms' orbitals, made orthogonal by Löwdin's method, and our own script averages over energy, so counts and shares are approximate.", "A shell's centre is the mean energy of the middle 80% of its filled states, over all its element's atoms, and its marks are the means around their 10% and 90% points. Its count includes its share of the bonds, so a formally empty shell has one too.", "Energies are from the Fermi level, and states are counted down to −12 eV, or −17 for W 5d and Al 3p. A shell may have gaps between its marks, so its centre is a mean and needn't be a level. Weight in a distant band can pull a mark far out, and the centre too.", "Densities of states are of both spins, and are converged to about 5%, except beside narrow peaks and in dips. Those at the Fermi level are averaged over about 0.1 eV, so beside a steep edge they take in its tail.", "The rest of the states lies in shells that aren't named, such as most elements' outer s, or in no orbital, as between the atoms. Most metals' empty p shells aren't projected on, so their neighbours' counts and shares take in part of that weight.", "These states are calculated without spin–orbit coupling, which would split W 5d.", "The remaining notes are on the crystal's structure and ground state.", "r²SCAN puts the magnetic metals Cr, Fe and Co too low in energy beside many of their compounds, so one that has been made can seem unstable, most of all where that element is among its competing phases.", "r²SCAN can give a metal moments that are too large, or that the real one lacks, and can choose the wrong order."], "values": {"filled_shells": {"W 5d": {"electrons_per_atom": 5.0, "centre_eV": -2.67, "lower_mark_eV": -4.9, "upper_mark_eV": -0.7}, "Fe 3d": {"electrons_per_atom": 6.9, "centre_eV": -2.34, "lower_mark_eV": -4.3, "upper_mark_eV": -0.7}, "Al 3p": {"electrons_per_atom": 2.4, "centre_eV": -4.0, "lower_mark_eV": -7.7, "upper_mark_eV": -1.2}}, "states_at_the_fermi_level_per_eV_per_atom": 0.51, "mean_states_per_eV_per_atom_in_ranges_from_the_fermi_level": {"−1.5 to 0 eV": 1.03, "−0.3 to 0 eV": 0.57, "0 to 0.3 eV": 0.57, "0 to 1.5 eV": 0.53}, "shares_at_the_fermi_level_percent": {"Fe 3d": 69, "W 5d": 11, "Al 3p": 10, "the rest": 10}, "states_at_the_fermi_level_per_eV_per_atom_of_its_element": {"W 5d": 0.46, "Fe 3d": 0.7, "Al 3p": 0.13}}, "structure": {"cell": {"a": 2.98, "c": 11.498}, "sites": [["W", "1a", 0, 0, 0], ["Fe", "2h", 0.5, 0.5, 0.1318], ["Fe", "2h", 0.5, 0.5, 0.3822], ["Al", "1b", 0, 0, 0.5], ["Al", "2g", 0, 0, 0.2556]], "relaxed_in": "r²SCAN", "starting_structure": "a calculated one from the Alexandria database"}, "ground_state": {"method": "r²SCAN", "program": "our DFT code", "energy_above_hull_meV_per_atom": 91, "magnetic_order": "antiferromagnetic"}, "notes_on_the_results": {"notes": ["Within 1.5 eV of the Fermi level the density of states, per eV and atom and averaged over about 0.1 eV, is highest (1.94) at −1.05 eV. It stays above half of that from −1.33 to −0.68 eV. Within 1.5 eV of the Fermi level it is lowest (0.42) at +1.45 eV."]}, "run_times": {"this_property": ["Our DFT code, r²SCAN single point with density of states (16 atoms, 9×9×9 k-mesh, 16×16×16 k-mesh for the density of states, spin-polarised): 1.8 min on 16 vCPUs (Intel Xeon)."]}}